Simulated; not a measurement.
{"formula": "WTe2", "space_group": "Pmn2_1", "property": "the optical frequencies, with the atoms that move in each", "method": {"name": "lattice dynamics at Γ, starting from the crystal as relaxed in r²SCAN-L", "program": "VASP 6.6.1", "run_in": "r²SCAN-L", "as_run": ["VASP calculated the vibrations at Γ from displacements in r²SCAN-L, for the relaxed crystal."], "in_general": "The harmonic frequencies at the zone centre of the primitive cell are calculated in the ground state's own method and magnetic order, for a metal or an insulator. They leave out the longitudinal shift, anharmonicity and the rest of the zone, so they can't show that a crystal is stable. Against 15 or more crystals' measurements, r²SCAN's and HSE06's highest frequency was typically 2 or 3% off, more if soft. Our DFT code gives the force constants, or VASP the forces on displaced atoms, from which our own scripts take them. The scripts impose the crystal's symmetry and the acoustic sum rule, and find the modes."}, "notes": ["VASP calculated the vibrations at Γ from displacements in r²SCAN-L, for the relaxed crystal."], "caution": "Some of these results are doubtful; see the notes after them.", "structure": {"cell": {"a": 3.529, "b": 6.314, "c": 15.083}, "sites": [["W", "2a", 0, 0.0673, 0], ["W", "2a", 0, 0.5773, 0.4861], ["Te", "2a", 0, 0.1805, 0.3959], ["Te", "2a", 0, 0.3264, 0.855], ["Te", "2a", 0, 0.6705, 0.0902], ["Te", "2a", 0, 0.8363, 0.6311]], "relaxed_in": "r²SCAN-L", "starting_structure": "a calculated one from the Materials Project"}, "values": {"lowest_optical_vibration_at_Γ_in_cm⁻¹": 4, "highest_vibration_at_Γ_without_the_longitudinal_shift_in_cm⁻¹": 234}, "notes_on_the_results": {"notes": ["Optical vibrations at Γ in cm⁻¹, each with the element that has the largest share of its kinetic energy: 4 (58% Te), 14 (58% Te), 19 (57% Te), 82 (84% Te), 85 (60% Te), 85 (60% Te), 85 (85% Te), 107 (100% Te), 107 (99% Te), 111 (91% Te), 112 (91% Te), 114 (83% Te), 116 (82% Te), 123 (94% Te), 126 (93% Te), 131 (79% Te), 131 (91% Te), 132 (91% Te), 132 (79% Te), 149 (51% Te), 149 (51% Te), 155 (59% W), 155 (60% W), 156 (86% Te), 157 (84% Te), 167 (63% Te), 167 (63% Te), 206 (78% W), 206 (72% W), 209 (70% W), 209 (65% W), 234 (51% W), 234 (51% W).", "The lowest frequency is too near zero to tell whether the crystal would distort, since for such a vibration a real one under 20 cm⁻¹ can't be told from an imaginary one.", "Each element's frequency in cm⁻¹, if one of its atoms moved in every primitive cell, all in step, with the other atoms held, as a root mean square over sites and directions: W 154 and Te 129. That leaves out the forces between an atom and its own copies, the nearest 3.5 Å away, so an atom that moved alone could be far faster. The root mean square of all the frequencies at Γ, with the three acoustic ones as zero, is 138 cm⁻¹."], "on_the_method": {"caveats": ["The lowest frequency is too near zero to tell whether the crystal would distort, since for such a vibration a real one under 20 cm⁻¹ can't be told from an imaginary one."]}}, "run_times": {"this_calculation": ["VASP, r²SCAN-L forces in one displaced cell for Γ phonons, 24 runs (12 atoms, 294 k-points): 9.5 to 39 min each on 16 vCPUs, summing to 7.3 h."]}}